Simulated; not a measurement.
{"formula": "Rb2Zn3PuF12", "space_group": "C2/m", "property": "magnetic ordering temperature, exchange couplings and magnons", "method": {"name": "r²SCAN+U (U = 1 eV on Pu) fit to collinear orders' energies, with a classical Monte Carlo", "program": "The DFT code and UppASD 6.0.2", "known_error": "Our tests had too few crystals with such spins to give its error."}, "notes": ["These values belong to the calculated collinear order, which may well not be the real one, and another order would have others.", "The couplings are from the energies of collinear orders, with the relaxed crystal held. 10 runs were made, in cells of up to 36 atoms. The k-meshes have 18 to 24 points.", "The remaining notes are on the crystal's structure and ground state.", "r²SCAN+U can choose the wrong magnetic order, or give one to a crystal that really has none."], "caution": "Some of these results are doubtful; see the notes after them.", "values": {"curie_temperature_K": null}, "structure": {"cell": {"a": 11.737, "b": 7.468, "c": 7.043, "beta": 119.91}, "sites": [["Rb", "4i", 0.391, 0, 0.1019], ["Zn", "2a", 0, 0, 0], ["Zn", "4f", 0.25, 0.25, 0.5], ["Pu", "2c", 0, 0, 0.5], ["F", "4i", 0.1209, 0, 0.8675], ["F", "4i", 0.2467, 0, 0.5927], ["F", "8j", 0.0856, 0.1927, 0.2237], ["F", "8j", 0.1221, 0.2569, 0.6185]], "relaxed_in": "r²SCAN+U (U = 1 eV on Pu)", "starting_structure": "a calculated one from the Alexandria database"}, "ground_state": {"method": "r²SCAN+U", "program": "dft", "energy_above_hull_meV_per_atom": 61, "magnetic_order": "ferromagnetic", "kind_of_order_is_decided_in_this_method": false}, "notes_on_the_results": {"notes": ["Because of the f moments of Pu, none of the figures below is given as a value.", "They are fitted to E = −Σ J e·e over pairs of unit vectors, so a positive J favours parallel spins. There are 4 couplings, out to 7.5 Å, which take in those of longer bonds. The fit misses the energies by 0.00 meV per spin, where those energies span 0.00 meV per spin. The spins are Pu 4.0 μB, by the orders' net moments. Spin–orbit coupling is left out, and the functional describes the f moments of Pu badly, so what follows may be far from the truth.", "No coupling reaches 0.01 meV, so its spins are as good as free, and there are no values.", "The remaining notes are on the crystal's structure and ground state.", "The crystal's relaxation moved far from the starting structure.", "The crystal's relaxation began in space group R-3m with 18 atoms in the primitive cell, and didn't keep that symmetry.", "The ground state's moments on plutonium are the spins alone, without the orbital moments that spin–orbit coupling brings. The real moments on plutonium, and their order, may be quite different, or they may vanish.", "The magnetic order is undecided, since the lowest states are too close to rank with confidence."]}, "run_times": {"this_property": ["r²SCAN+U single point, 10 runs (36 atoms, spin-polarised): from 24 s (18 k-points) to 2.3 min (24 k-points) on 16 vCPUs (Intel Xeon), summing to 10 min."]}}